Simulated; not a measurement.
{"material": "amorphous PrScO₃ on GaN", "family": "amorphous insulators on GaN and silicon carbide", "design": {"channel": "GaN", "host": "Sc", "guest": "Pr", "share": 0.5, "nitrogen": 0}, "what": "one periodic stack of amorphous PrScO₃ and GaN(0001), with two interfaces", "formula": "Ga120Pr21Sc21H18N120O72", "method": "Quenched from the melt with the learned potential PET-MAD, and partly relaxed in r²SCAN (our DFT code) with the channel's inner planes held. The barriers use this stack's line-up, HSE06 edges for the channel, and dielectric-dependent PBE0 edges for the vibrating glass. The channel is two mirrored halves, whose backs are capped with hydrogen and face each other across a gap.", "check_against_measurements": {"summary": "Barriers for holes were compared with 18 photoemission values from three groups, mostly of simple oxides on GaN. A change of insulator within one group's values was 0.63 eV off, against 1.03 eV for predicting no change, but among the metal oxides alone it was hardly better than predicting no change. Barriers for electrons failed the same check (1.6 eV off, no better than no change), and oxynitrides, the interface's own dipole and the other properties are unchecked.", "properties": {"barrier for holes": {"bar": "missed, with an error in a change of 0.63 eV, where 0.5 was allowed and predicting no change gives 1.03", "least_change_taken_as_resolved": "0.65 eV"}}, "failed": {"barrier for electrons": "an error in a change of 1.63 eV, against a bar of 0.50 and 1.60 for predicting no change"}}, "known_limit": "Against 12 measured cases on GaN and SiC, ten of this method's conduction edges were within about 0.8 eV, as often high as low. MgO's was about 3 eV too low, and that of an oxide of Al and Ti 1.5 eV too high. So a change in the barrier for electrons between insulators was no better than predicting none. Where our DFT code holds a lanthanide's 4f shell in the core, it uses pslibrary's PAW files with an added f projector. That projector was set by agreement with VASP, so a repeat in VASP isn't wholly independent.", "caveats": ["The learned potential treated Pr as La. DFT has Pr with its 4f shell in the core, so the edges leave out any 4f levels.", "By our own rule, a cell is partly crystallised if its cations' strongest Bragg peak is over half a perfect crystal's. Glassy ones have 0.15 to 0.4 of it, and some lie between.", "The hybrid's gaps of these glasses can miss those of real films by about 2 eV either way. Silica's is 9.9 eV against a measured 8.9 (Afanas'ev and Stesmans, 2000), and MgO's barriers on GaN are 2.3 eV for holes and 0.1 for electrons, against a measured 1.2 and 2.8 (Supardan and colleagues, 2019)."], "quench_ps": 13.8, "partly_crystallised": false, "strongest_bragg_peak_of_the_cations": 0.208, "barriers_ev": {"electrons": 1.574, "holes": 0.61}, "r2scan_gap_at_one_k_point_ev": 2.422, "largest_force_left_ev_angstrom": 0.183, "structure_from_learned_potential": {"lattice_angstrom": [[9.567, 5.524, 0.0], [-9.567, 5.524, 0.0], [0.0, 0.0, 47.416]], "sites_fractional": [["Ga", 0.0002, 0.4966, 0.5916], ["Ga", 0.1693, 0.8309, 0.5914], ["Ga", 1.0, 0.9981, 0.5945], ["Ga", 0.1619, 0.328, 0.5917], ["Ga", 0.3344, 0.6672, 0.5906], ["Ga", 0.3369, 0.1686, 0.5928], ["Ga", 0.4942, 0.4936, 0.5886], ["Ga", 0.6681, 0.8331, 0.5942], ["Ga", 0.5058, 0.0089, 0.5916], ["Ga", 0.6699, 0.3416, 0.5911], ["Ga", 0.8369, 0.6676, 0.5823], ["Ga", 0.8329, 0.1647, 0.5918], ["N", 0.1664, 0.6644, 0.5778], ["N", 0.3338, 0.9998, 0.5785], ["N", 0.1663, 0.1622, 0.5794], ["N", 0.3287, 0.4982, 0.5773], ["N", 0.5035, 0.8363, 0.5795], ["N", 0.4992, 0.3307, 0.5767], ["N", 0.6669, 0.6661, 0.5785], ["N", 0.8339, 0.9964, 0.579], ["N", 0.672, 0.1743, 0.5779], ["N", 0.8384, 0.5018, 0.5766], ["N", 0.0042, 0.8362, 0.5781], ["N", 0.9979, 0.3305, 0.5777], ["Ga", 0.1665, 0.6661, 0.5368], ["Ga", 0.3339, 0.0006, 0.5372], ["Ga", 0.1669, 0.1661, 0.5377], ["Ga", 0.3314, 0.4994, 0.5364], ["Ga", 0.5008, 0.8342, 0.5375], ["Ga", 0.4994, 0.3318, 0.5363], ["Ga", 0.6646, 0.6673, 0.536], ["Ga", 0.8337, 0.9996, 0.5377], ["Ga", 0.6678, 0.1675, 0.5369], ["Ga", 0.8339, 0.4976, 0.5354], ["Ga", 0.0034, 0.837, 0.5361], ["Ga", 0.9997, 0.3326, 0.5369], ["N", 0.0, 0.5, 0.5235], ["N", 0.1667, 0.8333, 0.5235], ["N", 0.0, 0.0, 0.5235], ["N", 0.1667, 0.3333, 0.5235], ["N", 0.3333, 0.6667, 0.5235], ["N", 0.3333, 0.1667, 0.5235], ["N", 0.5, 0.5, 0.5235], ["N", 0.6667, 0.8333, 0.5235], ["N", 0.5, 0.0, 0.5235], ["N", 0.6667, 0.3333, 0.5235], ["N", 0.8333, 0.6667, 0.5235], ["N", 0.8333, 0.1667, 0.5235], ["Ga", 0.0, 0.5, 0.4822], ["Ga", 0.1667, 0.8333, 0.4822], ["Ga", 0.0, 0.0, 0.4822], ["Ga", 0.1667, 0.3333, 0.4822], ["Ga", 0.3333, 0.6667, 0.4822], ["Ga", 0.3333, 0.1667, 0.4822], ["Ga", 0.5, 0.5, 0.4822], ["Ga", 0.6667, 0.8333, 0.4822], ["Ga", 0.5, 0.0, 0.4822], ["Ga", 0.6667, 0.3333, 0.4822], ["Ga", 0.8333, 0.6667, 0.4822], ["Ga", 0.8333, 0.1667, 0.4822], ["N", 0.1667, 0.6667, 0.4687], ["N", 0.3333, 1.0, 0.4687], ["N", 0.1667, 0.1667, 0.4687], ["N", 0.3333, 0.5, 0.4687], ["N", 0.5, 0.8333, 0.4687], ["N", 0.5, 0.3333, 0.4687], ["N", 0.6667, 0.6667, 0.4687], ["N", 0.8333, 1.0, 0.4687], ["N", 0.6667, 0.1667, 0.4687], ["N", 0.8333, 0.5, 0.4687], ["N", 0.0, 0.8333, 0.4687], ["N", 1.0, 0.3333, 0.4687], ["Ga", 0.1667, 0.6667, 0.4274], ["Ga", 0.3333, 1.0, 0.4274], ["Ga", 0.1667, 0.1667, 0.4274], ["Ga", 0.3333, 0.5, 0.4274], ["Ga", 0.5, 0.8333, 0.4274], ["Ga", 0.5, 0.3333, 0.4274], ["Ga", 0.6667, 0.6667, 0.4274], ["Ga", 0.8333, 1.0, 0.4274], ["Ga", 0.6667, 0.1667, 0.4274], ["Ga", 0.8333, 0.5, 0.4274], ["Ga", 0.0, 0.8333, 0.4274], ["Ga", 1.0, 0.3333, 0.4274], ["N", 0.0, 0.5, 0.4139], ["N", 0.1667, 0.8333, 0.4139], ["N", 0.0, 0.0, 0.4139], ["N", 0.1667, 0.3333, 0.4139], ["N", 0.3333, 0.6667, 0.4139], ["N", 0.3333, 0.1667, 0.4139], ["N", 0.5, 0.5, 0.4139], ["N", 0.6667, 0.8333, 0.4139], ["N", 0.5, 0.0, 0.4139], ["N", 0.6667, 0.3333, 0.4139], ["N", 0.8333, 0.6667, 0.4139], ["N", 0.8333, 0.1667, 0.4139], ["Ga", 0.0, 0.5, 0.3726], ["Ga", 0.1667, 0.8333, 0.3726], ["Ga", 0.0, 0.0, 0.3726], ["Ga", 0.1667, 0.3333, 0.3726], ["Ga", 0.3333, 0.6667, 0.3726], ["Ga", 0.3333, 0.1667, 0.3726], ["Ga", 0.5, 0.5, 0.3726], ["Ga", 0.6667, 0.8333, 0.3726], ["Ga", 0.5, 0.0, 0.3726], ["Ga", 0.6667, 0.3333, 0.3726], ["Ga", 0.8333, 0.6667, 0.3726], ["Ga", 0.8333, 0.1667, 0.3726], ["N", 0.1667, 0.6667, 0.3591], ["N", 0.3333, 1.0, 0.3591], ["N", 0.1667, 0.1667, 0.3591], ["N", 0.3333, 0.5, 0.3591], ["N", 0.5, 0.8333, 0.3591], ["N", 0.5, 0.3333, 0.3591], ["N", 0.6667, 0.6667, 0.3591], ["N", 0.8333, 1.0, 0.3591], ["N", 0.6667, 0.1667, 0.3591], ["N", 0.8333, 0.5, 0.3591], ["N", 0.0, 0.8333, 0.3591], ["N", 1.0, 0.3333, 0.3591], ["H", 0.3333, 1.0, 0.3376], ["H", 0.1667, 0.1667, 0.3376], ["H", 0.3333, 0.5, 0.3376], ["H", 0.5, 0.8333, 0.3376], ["H", 0.6667, 0.6667, 0.3376], ["H", 0.6667, 0.1667, 0.3376], ["H", 0.8333, 0.5, 0.3376], ["H", 0.0, 0.8333, 0.3376], ["H", 1.0, 0.3333, 0.3376], ["Ga", 0.9975, 0.4942, 0.0012], ["Ga", 0.1662, 0.8269, 0.0012], ["Ga", 0.9992, 0.9988, 0.0079], ["Ga", 0.1637, 0.3308, 0.0012], ["Ga", 0.3353, 0.6656, 0.0013], ["Ga", 0.3346, 0.1614, 0.9987], ["Ga", 0.4971, 0.494, 0.0028], ["Ga", 0.6627, 0.8341, 0.9977], ["Ga", 0.4992, 0.9994, 0.0], ["Ga", 0.6679, 0.332, 0.0005], ["Ga", 0.832, 0.6652, 0.9996], ["Ga", 0.8312, 0.1639, 0.9962], ["N", 0.1648, 0.6597, 0.0145], ["N", 0.3306, 0.9964, 0.0136], ["N", 0.1687, 0.165, 0.0137], ["N", 0.3301, 0.4962, 0.0145], ["N", 0.5012, 0.8339, 0.014], ["N", 0.4987, 0.3268, 0.0142], ["N", 0.6654, 0.6678, 0.0126], ["N", 0.8308, 0.9983, 0.0124], ["N", 0.6692, 0.1648, 0.013], ["N", 0.8344, 0.5013, 0.0139], ["N", 0.9985, 0.8309, 0.0138], ["N", 0.9955, 0.3264, 0.0135], ["Ga", 0.1666, 0.6653, 0.0552], ["Ga", 0.3336, 0.0, 0.0547], ["Ga", 0.1694, 0.1685, 0.0556], ["Ga", 0.3329, 0.5001, 0.0554], ["Ga", 0.5004, 0.8337, 0.0548], ["Ga", 0.5001, 0.3319, 0.055], ["Ga", 0.6669, 0.6677, 0.0543], ["Ga", 0.8304, 0.0002, 0.0549], ["Ga", 0.6675, 0.1665, 0.0542], ["Ga", 0.8334, 0.5, 0.0549], ["Ga", 0.9998, 0.831, 0.0557], ["Ga", 0.9987, 0.3319, 0.0546], ["N", 0.0, 0.5, 0.0683], ["N", 0.1667, 0.8333, 0.0683], ["N", 0.0, 0.0, 0.0683], ["N", 0.1667, 0.3333, 0.0683], ["N", 0.3333, 0.6667, 0.0683], ["N", 0.3333, 0.1667, 0.0683], ["N", 0.5, 0.5, 0.0683], ["N", 0.6667, 0.8333, 0.0683], ["N", 0.5, 0.0, 0.0683], ["N", 0.6667, 0.3333, 0.0683], ["N", 0.8333, 0.6667, 0.0683], ["N", 0.8333, 0.1667, 0.0683], ["Ga", 0.0, 0.5, 0.1095], ["Ga", 0.1667, 0.8333, 0.1095], ["Ga", 0.0, 0.0, 0.1095], ["Ga", 0.1667, 0.3333, 0.1095], ["Ga", 0.3333, 0.6667, 0.1095], ["Ga", 0.3333, 0.1667, 0.1095], ["Ga", 0.5, 0.5, 0.1095], ["Ga", 0.6667, 0.8333, 0.1095], ["Ga", 0.5, 0.0, 0.1095], ["Ga", 0.6667, 0.3333, 0.1095], ["Ga", 0.8333, 0.6667, 0.1095], ["Ga", 0.8333, 0.1667, 0.1095], ["N", 0.1667, 0.6667, 0.123], ["N", 0.3333, 1.0, 0.123], ["N", 0.1667, 0.1667, 0.123], ["N", 0.3333, 0.5, 0.123], ["N", 0.5, 0.8333, 0.123], ["N", 0.5, 0.3333, 0.123], ["N", 0.6667, 0.6667, 0.123], ["N", 0.8333, 1.0, 0.123], ["N", 0.6667, 0.1667, 0.123], ["N", 0.8333, 0.5, 0.123], ["N", 0.0, 0.8333, 0.123], ["N", 1.0, 0.3333, 0.123], ["Ga", 0.1667, 0.6667, 0.1643], ["Ga", 0.3333, 1.0, 0.1643], ["Ga", 0.1667, 0.1667, 0.1643], ["Ga", 0.3333, 0.5, 0.1643], ["Ga", 0.5, 0.8333, 0.1643], ["Ga", 0.5, 0.3333, 0.1643], ["Ga", 0.6667, 0.6667, 0.1643], ["Ga", 0.8333, 1.0, 0.1643], ["Ga", 0.6667, 0.1667, 0.1643], ["Ga", 0.8333, 0.5, 0.1643], ["Ga", 0.0, 0.8333, 0.1643], ["Ga", 1.0, 0.3333, 0.1643], ["N", 0.0, 0.5, 0.1778], ["N", 0.1667, 0.8333, 0.1778], ["N", 0.0, 0.0, 0.1778], ["N", 0.1667, 0.3333, 0.1778], ["N", 0.3333, 0.6667, 0.1778], ["N", 0.3333, 0.1667, 0.1778], ["N", 0.5, 0.5, 0.1778], ["N", 0.6667, 0.8333, 0.1778], ["N", 0.5, 0.0, 0.1778], ["N", 0.6667, 0.3333, 0.1778], ["N", 0.8333, 0.6667, 0.1778], ["N", 0.8333, 0.1667, 0.1778], ["Ga", 0.0, 0.5, 0.2191], ["Ga", 0.1667, 0.8333, 0.2191], ["Ga", 0.0, 0.0, 0.2191], ["Ga", 0.1667, 0.3333, 0.2191], ["Ga", 0.3333, 0.6667, 0.2191], ["Ga", 0.3333, 0.1667, 0.2191], ["Ga", 0.5, 0.5, 0.2191], ["Ga", 0.6667, 0.8333, 0.2191], ["Ga", 0.5, 0.0, 0.2191], ["Ga", 0.6667, 0.3333, 0.2191], ["Ga", 0.8333, 0.6667, 0.2191], ["Ga", 0.8333, 0.1667, 0.2191], ["N", 0.1667, 0.6667, 0.2326], ["N", 0.3333, 1.0, 0.2326], ["N", 0.1667, 0.1667, 0.2326], ["N", 0.3333, 0.5, 0.2326], ["N", 0.5, 0.8333, 0.2326], ["N", 0.5, 0.3333, 0.2326], ["N", 0.6667, 0.6667, 0.2326], ["N", 0.8333, 1.0, 0.2326], ["N", 0.6667, 0.1667, 0.2326], ["N", 0.8333, 0.5, 0.2326], ["N", 0.0, 0.8333, 0.2326], ["N", 1.0, 0.3333, 0.2326], ["H", 0.3333, 1.0, 0.2541], ["H", 0.1667, 0.1667, 0.2541], ["H", 0.3333, 0.5, 0.2541], ["H", 0.5, 0.8333, 0.2541], ["H", 0.6667, 0.6667, 0.2541], ["H", 0.6667, 0.1667, 0.2541], ["H", 0.8333, 0.5, 0.2541], ["H", 0.0, 0.8333, 0.2541], ["H", 1.0, 0.3333, 0.2541], ["O", 0.4974, 0.7151, 0.9091], ["Pr", 0.5418, 0.1825, 0.9282], ["Sc", 0.4716, 0.8482, 0.937], ["O", 0.5304, 0.0477, 0.6295], ["Sc", 0.3244, 0.3278, 0.9443], ["O", 0.3283, 0.1623, 0.9594], ["O", 0.5713, 0.0072, 0.9058], ["Pr", 0.0443, 0.4645, 0.7722], ["O", 0.6341, 0.1886, 0.727], ["O", 0.5945, 0.4645, 0.7499], ["O", 0.2385, 0.3716, 0.8512], ["O", 0.1852, 0.0067, 0.7086], ["Pr", 0.6334, 0.8332, 0.8286], ["O", 0.0234, 0.0392, 0.9039], ["Sc", 0.3927, 0.3675, 0.8219], ["O", 0.3609, 0.9915, 0.7514], ["O", 0.9652, 0.1554, 0.6823], ["Pr", 0.6678, 0.558, 0.8663], ["Sc", 0.7783, 0.1495, 0.7049], ["O", 0.1613, 0.8118, 0.6302], ["O", 0.8079, 0.7027, 0.7769], ["O", 0.4781, 0.4746, 0.9645], ["Pr", 0.1229, 0.832, 0.7434], ["Sc", 0.3512, 0.5515, 0.8887], ["O", 0.1051, 0.8573, 0.8738], ["O", 0.8325, 0.3186, 0.6821], ["Sc", 0.1546, 0.6477, 0.651], ["Pr", 0.7065, 0.1376, 0.7743], ["O", 0.8438, 0.152, 0.6305], ["O", 0.3421, 0.2574, 0.785], ["O", 0.6035, 0.4495, 0.8216], ["Pr", 0.7863, 0.0163, 0.912], ["O", 0.8066, 0.7635, 0.8374], ["O", 0.2463, 0.6386, 0.8669], ["O", 0.8486, 0.1607, 0.9572], ["O", 0.3575, 0.1735, 0.6318], ["Sc", 0.5076, 0.4688, 0.709], ["O", 0.1593, 0.4849, 0.6741], ["O", 0.6761, 0.3944, 0.628], ["O", 0.048, 0.0576, 0.8415], ["O", 0.9902, 0.9697, 0.6337], ["Pr", 0.632, 0.6503, 0.935], ["O", 0.3369, 0.0727, 0.9012], ["O", 0.3969, 0.4034, 0.9054], ["O", 0.596, 0.8752, 0.7728], ["O", 0.4572, 0.566, 0.6788], ["O", 0.3979, 0.7749, 0.8211], ["Pr", 0.2667, 0.6042, 0.7167], ["Pr", 0.2362, 0.1757, 0.8759], ["O", 0.9929, 0.488, 0.6304], ["Pr", 0.6714, 0.5895, 0.6532], ["O", 0.9911, 0.4732, 0.9611], ["Pr", 0.3396, 0.8933, 0.8719], ["Sc", 0.3437, 0.0865, 0.7981], ["Sc", 0.5428, 0.226, 0.6514], ["O", 0.0061, 0.6281, 0.9156], ["O", 0.7142, 0.4365, 0.9054], ["Sc", 0.9823, 0.3236, 0.6553], ["Sc", 0.3672, 0.4202, 0.7606], ["O", 0.684, 0.3456, 0.9622], ["Pr", 0.7085, 0.7672, 0.7406], ["Pr", 0.085, 0.1602, 0.7247], ["O", 0.436, 0.07, 0.6804], ["Sc", 0.318, 0.4872, 0.648], ["O", 0.73, 0.6358, 0.7024], ["Pr", 0.0205, 0.5072, 0.8795], ["Pr", 0.4918, 0.8826, 0.6615], ["O", 0.6557, 0.846, 0.9583], ["Pr", 0.9613, 0.9247, 0.7986], ["Sc", 0.834, 0.5085, 0.9402], ["O", 0.0148, 0.5762, 0.73], ["O", 0.0599, 0.4529, 0.8232], ["Sc", 0.7042, 0.4998, 0.7847], ["O", 0.8424, 0.0791, 0.8059], ["O", 0.4907, 0.6046, 0.8532], ["O", 0.9205, 0.2676, 0.8976], ["O", 0.5002, 0.0469, 0.8015], ["O", 0.4992, 0.0086, 0.9618], ["O", 0.578, 0.3738, 0.6819], ["Pr", 0.1112, 0.8911, 0.9242], ["O", 0.7933, 0.7529, 0.8975], ["O", 0.8859, 0.1901, 0.7404], ["Sc", 0.0099, 0.3233, 0.9382], ["O", 0.1805, 0.3926, 0.7458], ["O", 0.3425, 0.6801, 0.9628], ["O", 0.1552, 0.3123, 0.962], ["O", 0.7825, 0.9825, 0.8639], ["Sc", 0.4071, 0.8499, 0.7817], ["Sc", 0.4179, 0.1304, 0.7197], ["O", 0.2391, 0.6924, 0.763], ["O", 0.8283, 0.6648, 0.9605], ["O", 0.2901, 0.809, 0.9164], ["O", 0.9619, 0.9474, 0.7484], ["O", 0.4783, 0.496, 0.6266], ["O", 0.1674, 0.4901, 0.9148], ["O", 0.2644, 0.769, 0.6839], ["O", 0.1508, 0.3253, 0.6303], ["O", 0.8051, 0.3974, 0.774], ["O", 0.4621, 0.598, 0.7353], ["Pr", 0.1992, 0.9928, 0.6606], ["O", 0.3572, 0.1746, 0.8372], ["Sc", 0.8435, 0.002, 0.6532], ["Sc", 0.933, 0.8905, 0.869], ["Sc", 0.1696, 0.645, 0.942], ["O", 0.1403, 0.7915, 0.9639], ["O", 0.3489, 0.2848, 0.7233], ["O", 0.1582, 0.9141, 0.7919], ["Sc", 0.2759, 0.5626, 0.8292], ["Pr", 0.9606, 0.2029, 0.8441], ["O", 0.6753, 0.8263, 0.6334], ["Pr", 0.7825, 0.4412, 0.7178], ["O", 0.3262, 0.6645, 0.6306], ["O", 0.3588, 0.5022, 0.7978], ["O", 0.6924, 0.9552, 0.6872]]}, "structure_after_r2scan": {"lattice_angstrom": [[9.567, 5.524, 0.0], [-9.567, 5.524, 0.0], [0.0, 0.0, 47.416]], "sites_fractional": [["Ga", 0.001, 0.4986, 0.5911], ["Ga", 0.1675, 0.8323, 0.5912], ["Ga", 0.0037, 0.0015, 0.5951], ["Ga", 0.1626, 0.3307, 0.5924], ["Ga", 0.3344, 0.6678, 0.5906], ["Ga", 0.3421, 0.1727, 0.5944], ["Ga", 0.4938, 0.4954, 0.5899], ["Ga", 0.6708, 0.8358, 0.5941], ["Ga", 0.5046, 0.0091, 0.5932], ["Ga", 0.6707, 0.3468, 0.5923], ["Ga", 0.8368, 0.6679, 0.5835], ["Ga", 0.8337, 0.1668, 0.592], ["N", 0.1676, 0.6667, 0.5776], ["N", 0.3343, 0.0018, 0.5791], ["N", 0.1703, 0.1661, 0.58], ["N", 0.3291, 0.4995, 0.5773], ["N", 0.5047, 0.8377, 0.5797], ["N", 0.5011, 0.3346, 0.5772], ["N", 0.6669, 0.6672, 0.5787], ["N", 0.8364, 0.9995, 0.5791], ["N", 0.6707, 0.1761, 0.579], ["N", 0.8388, 0.5031, 0.5764], ["N", 0.0027, 0.8374, 0.5781], ["N", 0.9984, 0.3318, 0.5776], ["Ga", 0.1667, 0.6665, 0.5368], ["Ga", 0.3343, 0.0013, 0.5378], ["Ga", 0.1677, 0.1666, 0.5383], ["Ga", 0.3315, 0.4994, 0.5367], ["Ga", 0.5009, 0.8347, 0.5378], ["Ga", 0.4995, 0.3322, 0.5368], ["Ga", 0.6647, 0.6671, 0.5365], ["Ga", 0.8343, 0.0001, 0.5379], ["Ga", 0.6674, 0.168, 0.5378], ["Ga", 0.8338, 0.4979, 0.5356], ["Ga", 0.0028, 0.8368, 0.5364], ["Ga", 0.9999, 0.3326, 0.537], ["N", 0.0, 0.5, 0.5235], ["N", 0.1667, 0.8333, 0.5235], ["N", 0.0, 0.0, 0.5235], ["N", 0.1667, 0.3333, 0.5235], ["N", 0.3333, 0.6667, 0.5235], ["N", 0.3333, 0.1667, 0.5235], ["N", 0.5, 0.5, 0.5235], ["N", 0.6667, 0.8333, 0.5235], ["N", 0.5, 0.0, 0.5235], ["N", 0.6667, 0.3333, 0.5235], ["N", 0.8333, 0.6667, 0.5235], ["N", 0.8333, 0.1667, 0.5235], ["Ga", 0.0, 0.5, 0.4822], ["Ga", 0.1667, 0.8333, 0.4822], ["Ga", 0.0, 0.0, 0.4822], ["Ga", 0.1667, 0.3333, 0.4822], ["Ga", 0.3333, 0.6667, 0.4822], ["Ga", 0.3333, 0.1667, 0.4822], ["Ga", 0.5, 0.5, 0.4822], ["Ga", 0.6667, 0.8333, 0.4822], ["Ga", 0.5, 0.0, 0.4822], ["Ga", 0.6667, 0.3333, 0.4822], ["Ga", 0.8333, 0.6667, 0.4822], ["Ga", 0.8333, 0.1667, 0.4822], ["N", 0.1667, 0.6667, 0.4687], ["N", 0.3333, 1.0, 0.4687], ["N", 0.1667, 0.1667, 0.4687], ["N", 0.3333, 0.5, 0.4687], ["N", 0.5, 0.8333, 0.4687], ["N", 0.5, 0.3333, 0.4687], ["N", 0.6667, 0.6667, 0.4687], ["N", 0.8333, 1.0, 0.4687], ["N", 0.6667, 0.1667, 0.4687], ["N", 0.8333, 0.5, 0.4687], ["N", 0.0, 0.8333, 0.4687], ["N", 1.0, 0.3333, 0.4687], ["Ga", 0.1667, 0.6667, 0.4274], ["Ga", 0.3333, 1.0, 0.4274], ["Ga", 0.1667, 0.1667, 0.4274], ["Ga", 0.3333, 0.5, 0.4274], ["Ga", 0.5, 0.8333, 0.4274], ["Ga", 0.5, 0.3333, 0.4274], ["Ga", 0.6667, 0.6667, 0.4274], ["Ga", 0.8333, 1.0, 0.4274], ["Ga", 0.6667, 0.1667, 0.4274], ["Ga", 0.8333, 0.5, 0.4274], ["Ga", 0.0, 0.8333, 0.4274], ["Ga", 1.0, 0.3333, 0.4274], ["N", 0.0, 0.5, 0.4139], ["N", 0.1667, 0.8333, 0.4139], ["N", 0.0, 0.0, 0.4139], ["N", 0.1667, 0.3333, 0.4139], ["N", 0.3333, 0.6667, 0.4139], ["N", 0.3333, 0.1667, 0.4139], ["N", 0.5, 0.5, 0.4139], ["N", 0.6667, 0.8333, 0.4139], ["N", 0.5, 0.0, 0.4139], ["N", 0.6667, 0.3333, 0.4139], ["N", 0.8333, 0.6667, 0.4139], ["N", 0.8333, 0.1667, 0.4139], ["Ga", 0.0, 0.5, 0.3726], ["Ga", 0.1667, 0.8333, 0.3726], ["Ga", 0.0, 0.0, 0.3726], ["Ga", 0.1667, 0.3333, 0.3726], ["Ga", 0.3333, 0.6667, 0.3726], ["Ga", 0.3333, 0.1667, 0.3726], ["Ga", 0.5, 0.5, 0.3726], ["Ga", 0.6667, 0.8333, 0.3726], ["Ga", 0.5, 0.0, 0.3726], ["Ga", 0.6667, 0.3333, 0.3726], ["Ga", 0.8333, 0.6667, 0.3726], ["Ga", 0.8333, 0.1667, 0.3726], ["N", 0.1667, 0.6667, 0.3591], ["N", 0.3333, 1.0, 0.3591], ["N", 0.1667, 0.1667, 0.3591], ["N", 0.3333, 0.5, 0.3591], ["N", 0.5, 0.8333, 0.3591], ["N", 0.5, 0.3333, 0.3591], ["N", 0.6667, 0.6667, 0.3591], ["N", 0.8333, 1.0, 0.3591], ["N", 0.6667, 0.1667, 0.3591], ["N", 0.8333, 0.5, 0.3591], ["N", 0.0, 0.8333, 0.3591], ["N", 1.0, 0.3333, 0.3591], ["H", 0.3333, 1.0, 0.3376], ["H", 0.1667, 0.1667, 0.3376], ["H", 0.3333, 0.5, 0.3376], ["H", 0.5, 0.8333, 0.3376], ["H", 0.6667, 0.6667, 0.3376], ["H", 0.6667, 0.1667, 0.3376], ["H", 0.8333, 0.5, 0.3376], ["H", 0.0, 0.8333, 0.3376], ["H", 1.0, 0.3333, 0.3376], ["Ga", 0.9975, 0.4951, 0.0002], ["Ga", 0.1651, 0.8274, 0.0007], ["Ga", 0.9992, 0.9996, 0.0072], ["Ga", 0.1636, 0.3318, 0.0004], ["Ga", 0.3347, 0.6665, 0.0009], ["Ga", 0.3346, 0.1608, 0.9985], ["Ga", 0.4964, 0.4942, 0.0019], ["Ga", 0.6628, 0.8327, 0.9967], ["Ga", 0.4999, 0.9999, 1.0], ["Ga", 0.6692, 0.3336, 0.9997], ["Ga", 0.8311, 0.6664, 0.9995], ["Ga", 0.8312, 0.1639, 0.9953], ["N", 0.1643, 0.6605, 0.0143], ["N", 0.3307, 0.9962, 0.0136], ["N", 0.1691, 0.1661, 0.0134], ["N", 0.3299, 0.4968, 0.0142], ["N", 0.502, 0.8341, 0.0137], ["N", 0.4991, 0.3273, 0.0138], ["N", 0.6639, 0.6671, 0.0127], ["N", 0.8303, 0.9984, 0.0121], ["N", 0.6702, 0.1664, 0.0128], ["N", 0.8351, 0.5024, 0.0136], ["N", 0.9979, 0.8318, 0.014], ["N", 0.9954, 0.3271, 0.0129], ["Ga", 0.1663, 0.6652, 0.0548], ["Ga", 0.3335, 0.9999, 0.0545], ["Ga", 0.1694, 0.1686, 0.0552], ["Ga", 0.3327, 0.5001, 0.0549], ["Ga", 0.5006, 0.8337, 0.0544], ["Ga", 0.5003, 0.3321, 0.0546], ["Ga", 0.6665, 0.6676, 0.0541], ["Ga", 0.83, 0.0001, 0.0544], ["Ga", 0.6677, 0.1669, 0.0538], ["Ga", 0.8336, 0.5002, 0.0545], ["Ga", 0.9996, 0.8312, 0.0554], ["Ga", 0.9986, 0.3321, 0.0541], ["N", 0.0, 0.5, 0.0683], ["N", 0.1667, 0.8333, 0.0683], ["N", 0.0, 0.0, 0.0683], ["N", 0.1667, 0.3333, 0.0683], ["N", 0.3333, 0.6667, 0.0683], ["N", 0.3333, 0.1667, 0.0683], ["N", 0.5, 0.5, 0.0683], ["N", 0.6667, 0.8333, 0.0683], ["N", 0.5, 0.0, 0.0683], ["N", 0.6667, 0.3333, 0.0683], ["N", 0.8333, 0.6667, 0.0683], ["N", 0.8333, 0.1667, 0.0683], ["Ga", 0.0, 0.5, 0.1095], ["Ga", 0.1667, 0.8333, 0.1095], ["Ga", 0.0, 0.0, 0.1095], ["Ga", 0.1667, 0.3333, 0.1095], ["Ga", 0.3333, 0.6667, 0.1095], ["Ga", 0.3333, 0.1667, 0.1095], ["Ga", 0.5, 0.5, 0.1095], ["Ga", 0.6667, 0.8333, 0.1095], ["Ga", 0.5, 0.0, 0.1095], ["Ga", 0.6667, 0.3333, 0.1095], ["Ga", 0.8333, 0.6667, 0.1095], ["Ga", 0.8333, 0.1667, 0.1095], ["N", 0.1667, 0.6667, 0.123], ["N", 0.3333, 1.0, 0.123], ["N", 0.1667, 0.1667, 0.123], ["N", 0.3333, 0.5, 0.123], ["N", 0.5, 0.8333, 0.123], ["N", 0.5, 0.3333, 0.123], ["N", 0.6667, 0.6667, 0.123], ["N", 0.8333, 1.0, 0.123], ["N", 0.6667, 0.1667, 0.123], ["N", 0.8333, 0.5, 0.123], ["N", 0.0, 0.8333, 0.123], ["N", 1.0, 0.3333, 0.123], ["Ga", 0.1667, 0.6667, 0.1643], ["Ga", 0.3333, 1.0, 0.1643], ["Ga", 0.1667, 0.1667, 0.1643], ["Ga", 0.3333, 0.5, 0.1643], ["Ga", 0.5, 0.8333, 0.1643], ["Ga", 0.5, 0.3333, 0.1643], ["Ga", 0.6667, 0.6667, 0.1643], ["Ga", 0.8333, 1.0, 0.1643], ["Ga", 0.6667, 0.1667, 0.1643], ["Ga", 0.8333, 0.5, 0.1643], ["Ga", 0.0, 0.8333, 0.1643], ["Ga", 1.0, 0.3333, 0.1643], ["N", 0.0, 0.5, 0.1778], ["N", 0.1667, 0.8333, 0.1778], ["N", 0.0, 0.0, 0.1778], ["N", 0.1667, 0.3333, 0.1778], ["N", 0.3333, 0.6667, 0.1778], ["N", 0.3333, 0.1667, 0.1778], ["N", 0.5, 0.5, 0.1778], ["N", 0.6667, 0.8333, 0.1778], ["N", 0.5, 0.0, 0.1778], ["N", 0.6667, 0.3333, 0.1778], ["N", 0.8333, 0.6667, 0.1778], ["N", 0.8333, 0.1667, 0.1778], ["Ga", 0.0, 0.5, 0.2191], ["Ga", 0.1667, 0.8333, 0.2191], ["Ga", 0.0, 0.0, 0.2191], ["Ga", 0.1667, 0.3333, 0.2191], ["Ga", 0.3333, 0.6667, 0.2191], ["Ga", 0.3333, 0.1667, 0.2191], ["Ga", 0.5, 0.5, 0.2191], ["Ga", 0.6667, 0.8333, 0.2191], ["Ga", 0.5, 0.0, 0.2191], ["Ga", 0.6667, 0.3333, 0.2191], ["Ga", 0.8333, 0.6667, 0.2191], ["Ga", 0.8333, 0.1667, 0.2191], ["N", 0.1667, 0.6667, 0.2326], ["N", 0.3333, 1.0, 0.2326], ["N", 0.1667, 0.1667, 0.2326], ["N", 0.3333, 0.5, 0.2326], ["N", 0.5, 0.8333, 0.2326], ["N", 0.5, 0.3333, 0.2326], ["N", 0.6667, 0.6667, 0.2326], ["N", 0.8333, 1.0, 0.2326], ["N", 0.6667, 0.1667, 0.2326], ["N", 0.8333, 0.5, 0.2326], ["N", 0.0, 0.8333, 0.2326], ["N", 1.0, 0.3333, 0.2326], ["H", 0.3333, 1.0, 0.2541], ["H", 0.1667, 0.1667, 0.2541], ["H", 0.3333, 0.5, 0.2541], ["H", 0.5, 0.8333, 0.2541], ["H", 0.6667, 0.6667, 0.2541], ["H", 0.6667, 0.1667, 0.2541], ["H", 0.8333, 0.5, 0.2541], ["H", 0.0, 0.8333, 0.2541], ["H", 1.0, 0.3333, 0.2541], ["O", 0.4961, 0.7138, 0.9088], ["Pr", 0.5487, 0.1805, 0.9289], ["Sc", 0.4758, 0.846, 0.9372], ["O", 0.5189, 0.0327, 0.6313], ["Sc", 0.321, 0.3222, 0.9435], ["O", 0.326, 0.1562, 0.9592], ["O", 0.5734, 0.0071, 0.9053], ["Pr", 0.0633, 0.5205, 0.7761], ["O", 0.6572, 0.2235, 0.7297], ["O", 0.6008, 0.4673, 0.7478], ["O", 0.2363, 0.3864, 0.8523], ["O", 0.2029, 0.0469, 0.7055], ["Pr", 0.6497, 0.8424, 0.8215], ["O", 0.0368, 0.0544, 0.9032], ["Sc", 0.3914, 0.3925, 0.821], ["O", 0.3738, 0.0482, 0.751], ["O", 0.959, 0.1712, 0.6825], ["Pr", 0.6745, 0.5804, 0.8637], ["Sc", 0.7567, 0.1474, 0.7036], ["O", 0.1485, 0.8088, 0.6295], ["O", 0.7519, 0.7466, 0.7812], ["O", 0.4729, 0.4714, 0.9639], ["Pr", 0.1451, 0.8715, 0.7406], ["Sc", 0.3462, 0.5504, 0.8891], ["O", 0.1259, 0.8812, 0.8735], ["O", 0.8036, 0.3163, 0.6784], ["Sc", 0.1533, 0.6534, 0.6502], ["Pr", 0.7172, 0.1641, 0.7741], ["O", 0.8427, 0.1547, 0.6306], ["O", 0.3246, 0.2787, 0.7839], ["O", 0.6026, 0.4728, 0.8184], ["Pr", 0.787, 0.0061, 0.9093], ["O", 0.8331, 0.7717, 0.8368], ["O", 0.2567, 0.6573, 0.8687], ["O", 0.8484, 0.1603, 0.9564], ["O", 0.3816, 0.1874, 0.6325], ["Sc", 0.519, 0.5107, 0.7117], ["O", 0.1517, 0.4933, 0.6747], ["O", 0.6847, 0.4147, 0.6283], ["O", 0.0581, 0.0709, 0.8409], ["O", 0.0012, 0.9828, 0.6341], ["Pr", 0.6291, 0.6391, 0.9326], ["O", 0.3525, 0.0919, 0.9013], ["O", 0.3888, 0.4024, 0.9052], ["O", 0.5932, 0.9065, 0.7723], ["O", 0.4629, 0.6017, 0.6786], ["O", 0.4131, 0.803, 0.8227], ["Pr", 0.2563, 0.6213, 0.7166], ["Pr", 0.2479, 0.1879, 0.8744], ["O", 0.9934, 0.493, 0.6296], ["Pr", 0.6666, 0.6036, 0.6545], ["O", 0.9919, 0.4758, 0.9604], ["Pr", 0.3595, 0.9045, 0.8727], ["Sc", 0.3519, 0.1183, 0.7953], ["Sc", 0.5823, 0.2521, 0.6559], ["O", 0.0074, 0.6384, 0.9146], ["O", 0.7031, 0.4697, 0.9071], ["Sc", 0.9739, 0.3306, 0.6554], ["Sc", 0.3418, 0.4377, 0.7599], ["O", 0.6897, 0.3508, 0.9617], ["Pr", 0.7223, 0.844, 0.7391], ["Pr", 0.0829, 0.1719, 0.7231], ["O", 0.4686, 0.0955, 0.6842], ["Sc", 0.3135, 0.4892, 0.65], ["O", 0.7319, 0.6632, 0.7029], ["Pr", 0.0267, 0.5143, 0.8786], ["Pr", 0.4993, 0.8631, 0.6606], ["O", 0.6546, 0.8388, 0.9575], ["Pr", 0.9736, 0.9402, 0.7984], ["Sc", 0.8378, 0.5205, 0.9396], ["O", 0.0302, 0.614, 0.7277], ["O", 0.0641, 0.4816, 0.8258], ["Sc", 0.7051, 0.5405, 0.783], ["O", 0.8516, 0.089, 0.8033], ["O", 0.4884, 0.6091, 0.8506], ["O", 0.918, 0.272, 0.8958], ["O", 0.5122, 0.0816, 0.8001], ["O", 0.502, 0.009, 0.962], ["O", 0.5772, 0.3902, 0.6845], ["Pr", 0.1373, 0.9143, 0.9236], ["O", 0.7935, 0.7802, 0.8965], ["O", 0.8377, 0.1115, 0.7376], ["Sc", 0.0078, 0.3231, 0.9368], ["O", 0.1509, 0.4075, 0.7464], ["O", 0.3377, 0.6817, 0.9628], ["O", 0.1543, 0.3125, 0.9613], ["O", 0.7845, 0.9887, 0.8604], ["Sc", 0.4119, 0.8821, 0.7842], ["Sc", 0.4353, 0.1823, 0.7194], ["O", 0.2519, 0.7327, 0.7616], ["O", 0.8211, 0.6662, 0.9609], ["O", 0.2964, 0.8206, 0.9177], ["O", 0.98, 0.9546, 0.7475], ["O", 0.4711, 0.5017, 0.6274], ["O", 0.166, 0.4938, 0.9143], ["O", 0.2719, 0.79, 0.6814], ["O", 0.1466, 0.3343, 0.6306], ["O", 0.8268, 0.4498, 0.7731], ["O", 0.4575, 0.6211, 0.7369], ["Pr", 0.2449, 0.0002, 0.6606], ["O", 0.3704, 0.2067, 0.8346], ["Sc", 0.8559, 0.0117, 0.6536], ["Sc", 0.9501, 0.902, 0.8685], ["Sc", 0.1676, 0.6513, 0.9411], ["O", 0.1317, 0.7914, 0.9638], ["O", 0.3415, 0.3242, 0.7225], ["O", 0.1728, 0.9308, 0.7907], ["Sc", 0.2864, 0.5887, 0.8312], ["Pr", 0.9622, 0.2081, 0.8438], ["O", 0.6823, 0.8306, 0.6334], ["Pr", 0.7892, 0.4678, 0.719], ["O", 0.3237, 0.6643, 0.6304], ["O", 0.3404, 0.5214, 0.7971], ["O", 0.6941, 0.9525, 0.6881]]}, "definitions": "The barrier for holes is the channel's valence edge less the insulator's, and that for electrons is the insulator's conduction edge less the channel's. By our own rule, the glass's valence edge passes over one filled level for every 20 anions, which in oxides usually puts it 0.2 to 0.7 eV under the highest, and with nitrogen can put it further. Its conduction edge passes over up to as many empty levels that are spread over fewer than ten atoms.", "run_times": ["r²SCAN and HSE06 on the channel's crystal in our DFT code (4 atoms): 11 s on 16 vCPUs (Intel Xeon).", "melt, quench and vibrations of the glass with PET-MAD, 6 runs (100 atoms): 1,137 to 1,873 s each on 4 vCPUs (AMD EPYC).", "r²SCAN relaxation of the glass in our DFT code, 6 runs (100 atoms): 217 to 840 s each on 16 vCPUs (Intel Xeon).", "levels of the glass in our DFT code, once with HSE06 and twice with dielectric-dependent PBE0, 6 runs (100 atoms): 319 to 1,586 s each on 16 vCPUs (Intel Xeon).", "melt and quench of the insulator on the channel with PET-MAD, 10 runs (282 atoms): 1,145 to 1,337 s each on 16 vCPUs (AMD EPYC).", "r²SCAN relaxation of the stack in our DFT code, 10 runs (372 atoms): 489 to 1,233 s each on 16 vCPUs (Intel Xeon)."]}